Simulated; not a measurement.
{"formula": "CaLa2YAs4", "space_group": "P2/m", "property": "Bader charges", "method": {"name": "r²SCAN+rVV10, with Bader's analysis of the density", "program": "our DFT code", "known_error": "In our tests on over 100 crystals, our DFT code's and VASP's mean charges of an element differed by 0.01 e in the median, and by about 0.3 e at most, in perchlorates, where our DFT code's match a calculation with all the electrons."}, "notes": ["Sites are numbered by element in the order of the structure's list, and are given only where an element's atoms differ by 0.05 e or more.", "A Bader charge is not an oxidation state: in a salt it's usually smaller, and in an alloy it also counts how the atoms share the space.", "Our own script averages the atoms' charges, and gives any maximum of the density on a bond between two like atoms of a non-metal or metalloid to those atoms.", "Electrons between the atoms, as in an electride, count as an atom's unless the density has a maximum there."], "structure": {"cell": {"a": 7.309, "b": 4.286, "c": 7.449, "beta": 109.79}, "sites": [["Ca", "1a", 0, 0, 0], ["La", "1e", 0.5, 0.5, 0], ["La", "1g", 0.5, 0, 0.5], ["Y", "1f", 0, 0.5, 0.5], ["As", "2m", 0.2391, 0, 0.7418], ["As", "2n", 0.2426, 0.5, 0.2532]], "relaxed_in": "r²SCAN+rVV10", "starting_structure": "a calculated one from the Alexandria database"}, "values": {"mean_charges_e": {"Ca": 1.43, "La": 1.66, "Y": 1.83, "As": -1.64}, "charges_of_unlike_sites_e": {"As1": -1.67, "As2": -1.61}, "mean_basin_volumes_Å3": {"Ca": 14.1, "La": 22.6, "Y": 16.3, "As": 36.0}}, "ground_state": {"method": "r²SCAN+rVV10", "program": "our DFT code", "energy_above_hull_meV_per_atom": 87, "magnetic_order": "none"}, "run_times": {"this_property": ["Our DFT code, r²SCAN+rVV10 single point with Bader charges (8 atoms, 384 k-points): 15 s on 16 vCPUs (AMD EPYC)."]}}